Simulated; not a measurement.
{"formula": "BiSe2", "space_group": "C2/m", "property": "point defect", "of": {"defect": "Br on Se's site", "site": ["Se", "4i", 0.351, 0, 0.3911]}, "method": {"name": "r²SCAN+rVV10 supercell at one k-point, searched from several starting structures in PBEsol, corrected for its size, and set against HSE06's band edges", "program": "VASP 6.6.1, with our DFT code for the band edges and the permittivity, and pydefect 0.10.1 for the correction"}, "notes": ["Charges from +1 to −1 were calculated, in a supercell of 48 atoms whose images lie 11.5 Å apart. There, at one mean-value k-point, away from Γ, VASP relaxed eleven defect structures with PBEsol, and then, with r²SCAN+rVV10, the best at each charge that the defect held. A relaxation stops, often at its first step in the second functional, once it is predicted to gain under 4 meV more in the first or 8 meV in the second, and that gain is counted. One that runs out of steps may have up to 50 meV left. The size correction (after Kumagai and Oba) uses a static permittivity of 13 to 93 by axis. Of two sites it is on the one that is lowest at a charge of +1, by 0.65 eV in PBEsol. Its other charges were started only there, and on another site its levels may differ.", "Br₂ is taken as no richer than at 1000 K and 1 bar, and all else is at 0 K.", "Only the nearest neighbours are listed, so longer bonds may be left out.", "The remaining notes are on the crystal's structure and ground state.", "The ground state's two gaps alone don't show whether spin–orbit coupling has inverted the bands.", "Without spin–orbit coupling, the gap in r²SCAN+rVV10 of a compound of Pb, Bi or Po can be far wider than the real one, as it is in PbTe and Bi₂Te₃.", "With spin–orbit coupling a gap in r²SCAN+rVV10 is usually too narrow, unless the bands are inverted, so it needn't be nearer the real one than the gap without."], "caution": "Some of these results are doubtful; see the notes after them.", "structure": {"cell": {"a": 11.213, "b": 4.103, "c": 8.035, "beta": 107.4}, "sites": [["Bi", "4i", 0.1013, 0, 0.3275], ["Se", "4i", 0.351, 0, 0.3911], ["Se", "4i", 0.3903, 0, 0.9299]], "relaxed_in": "r²SCAN+rVV10", "starting_structure": "a calculated one from the Alexandria database"}, "values": {"host_band_gap_eV": 1.03, "stable_charges": [1, 0], "transition_levels": [{"charges": "+1/0", "above_valence_band_eV": 1.03, "below_conduction_band_eV": 0.0, "kind": "shallow donor"}], "formation_energy_with_fermi_level_at_valence_band_top_eV": {"+1": 0.07, "0": 1.09}, "formation_energy_with_fermi_level_in_mid_gap_eV": 0.58, "growth_for_these_energies": {"favours_the_defect": "most", "chemical_potentials_from_elements_at_0_K_eV": {"Br": -1.08, "Se": 0.0}, "in_equilibrium_with": ["the phases into which the crystal would decompose, in its place", "Br₂ gas at 1000 K and 1 bar", "elemental Se"]}}, "ground_state": {"method": "r²SCAN+rVV10", "program": "our DFT code", "energy_above_hull_meV_per_atom": 37, "magnetic_order": "none"}, "notes_on_the_results": {"notes": ["Aligned by the mean electrostatic potential, HSE06's valence-band top lies 0.18 eV below r²SCAN+rVV10's, and its conduction-band bottom 0.08 eV above r²SCAN+rVV10's, whose gap is 0.77 eV with the supercell's settings. These values leave out spin–orbit coupling, which narrows the ground state's gap by 0.50 eV. Unless it is said below, a deep level stays put while those edges move, so its depth changes by that edge's shift.", "The level (+1/0) is shallow: no deeper state of its electron was found by a search that began in PBEsol, and a hydrogen-like model with a calculated band mass of 0.19 free-electron masses binds it by under 0.01 eV.", "At a charge of +1, it has 3 Bi at 2.87 to 3.26 Å and 1 Se at 3.45 Å, where Se had 3 Bi at 2.69 to 2.98 Å and 1 Se at 3.28 Å.", "These energies put the crystal 37 meV per atom above its competing phases of other formulas, so it is taken as level with them, which narrows the chemical potentials' range or fixes them.", "At a charge of −1 the extra electrons spread widely from each of the search's usual starting structures that settled in PBEsol, whose conduction band lies too low. So four distorted starting structures were relaxed again at a k-point where that band lies 0.34 eV higher. The lowest structure that kept those electrons localised wasn't the best at that charge back at the usual k-point. A DX centre isn't ruled out.", "The remaining notes are on the crystal's structure and ground state.", "The crystal's relaxation moved far from the starting structure.", "The crystal's relaxation began in space group P-1 with 6 atoms in the primitive cell, and ended within 0.03 Å of the higher symmetry of space group C2/m.", "Another structure of this formula, one from the Materials Project in space group C2/m too but with its atoms arranged differently, lies 22 meV per atom below the crystal."], "on_the_method": {"known_error": "Twenty donors' levels were 0.15 eV from measured ones on average, but the seven deeper than 0.1 eV were 0.4 off and the worst 1.4; formation energies were 0.5 eV off for Schottky and Frenkel pairs, nearly all in halides, and a like calculation of neutral oxygen vacancies was 0.8 eV off."}}, "run_times": {"this_property": ["Our DFT code, r²SCAN single point, 2 runs (6 atoms): 9 s (64 k-points) and 16 s (216 k-points) on 4 vCPUs (AMD EPYC).", "Our DFT code, r²SCAN single point with band energies (6 atoms, 160 k-points, bands at 371 k-points): 13 s on 16 vCPUs (AMD EPYC).", "Our DFT code, r²SCAN single point with band energies, 4 runs (6 atoms, 160 k-points): from 15 s (bands at 45 k-points) to 19 s (bands at 15 k-points) on 4 vCPUs (AMD EPYC), summing to 71 s.", "Our DFT code, HSE06 single point with band energies (6 atoms, 105 k-points, bands at 8 k-points): 3.0 min on 16 vCPUs (AMD EPYC).", "Our DFT code, r²SCAN single point with band energies (6 atoms, 120 k-points, bands at 4 k-points): 11 s on 4 vCPUs (AMD EPYC).", "Our DFT code, r²SCAN DFPT Γ-point phonons, permittivity and Born charges with their ground state (6 atoms, 160 k-points, 972-point k-mesh for the density and further k-points of its own for the field's response): 88 s on 16 vCPUs (AMD EPYC).", "pydefect, finite-size charge corrections, 11 runs: 2 to 4 s each on 4 vCPUs, summing to 29 s.", "Its runs, timed or not, include those on the perfect crystal, and any on an element, but not those behind its hull of competing phases."]}}